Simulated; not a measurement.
{"formula": "MgZnO2", "space_group": "P3m1", "property": "dielectric response", "method": {"name": "r²SCAN perturbation theory, at 0 K", "program": "dft", "known_error": "In our tests against measurements, in r²SCAN, electronic permittivities of main-group and closed-shell compounds were typically 4% too high (65 crystals), and static ones under 20 were 4% off (85, mostly measured at room temperature)."}, "notes": ["The indices and the reflectance, at normal incidence, hold well below the gap and above the vibrations, and the polarisability is by Clausius and Mossotti's relation. A single permittivity is a mean over directions, and the single index and the reflectance follow from the mean electronic permittivity. The principal indices are listed lowest first, and the birefringence is their spread.", "Tensors have x along a and y in the plane of a and b, and a Born tensor is that of the atom at its site's listed position, with a row for each direction of the field. An element's sites are numbered in the structure's order.", "The listed frequencies are harmonic, at Γ and transverse, with each degenerate set given once. Stability away from Γ wasn't calculated.", "The static permittivity is for a cell that keeps its shape, so it leaves out any part from a piezoelectric strain.", "The remaining notes are on the crystal's structure and ground state.", "The gap of an oxide of Zn, Cd, In or tetravalent Sn in r²SCAN is often half the real one."], "caution": "The crystal's structure or ground state is in some doubt; see the notes after the results.", "structure": {"cell": {"a": 3.092, "c": 5.162}, "sites": [["Mg", "1a", 0, 0, 0], ["Zn", "1b", "1/3", "2/3", 0.4734], ["O", "1b", "1/3", "2/3", 0.834], ["O", "1c", "2/3", "1/3", 0.2823]], "relaxed_in": "r²SCAN", "starting_structure": "a calculated one from the Alexandria database"}, "values": {"static_permittivity": 11.0, "electronic_permittivity": 3.67, "ionic_permittivity": 7.28, "refractive_index": 1.92, "principal_refractive_indices": [1.905, 1.905, 1.942], "birefringence": 0.037, "reflectance_below_the_gap": 0.099, "electronic_polarisability_Å3_per_formula_unit": 4.81, "static_permittivity_tensor": [[11.7, 0, 0], [0, 11.7, 0], [0, 0, 9.5]], "electronic_permittivity_tensor": [[3.63, 0, 0], [0, 3.63, 0], [0, 0, 3.77]], "born_charges_e": [{"site": "Mg", "mean": 2.1, "tensor": [[2.04, 0, 0], [0, 2.04, 0], [0, 0, 2.22]]}, {"site": "Zn", "mean": 1.99, "tensor": [[2.0, 0, 0], [0, 2.0, 0], [0, 0, 1.98]]}, {"site": "O1", "mean": -1.89, "tensor": [[-1.71, 0, 0], [0, -1.71, 0], [0, 0, -2.23]]}, {"site": "O2", "mean": -2.21, "tensor": [[-2.33, 0, 0], [0, -2.33, 0], [0, 0, -1.96]]}], "infrared_active_frequencies_cm-1": [110, 292, 365, 414, 478, 652], "permittivity_that_each_adds": [0.08, 4.39, 1.68, 0.04, 0.9, 0.19], "other_optical_frequencies_cm-1": [], "highest_polar_longitudinal_frequency_cm-1": 737}, "ground_state": {"method": "r²SCAN", "program": "dft", "energy_above_hull_meV_per_atom": 89, "magnetic_order": "none"}, "notes_on_the_results": {"notes": ["Of the 7.28 that the ions add to the mean permittivity, 4.39 comes from the vibration at 292 cm⁻¹ (kinetic energy 85% O and 12% Zn), 1.68 from that at 365 cm⁻¹ (62% O and 37% Mg) and 0.90 from that at 478 cm⁻¹ (63% O and 37% Mg). The polar vibrations' mean frequency, weighted by what each adds and taken over inverse squares, is 324 cm⁻¹. That leaves out those under 292 cm⁻¹, which together add only 0.08.", "The lowest optical vibration's kinetic energy is 40% Mg, 34% Zn and 26% O, and the highest one's 94% O.", "The remaining notes are on the crystal's structure and ground state.", "Another structure of this formula, one from the Materials Project in space group R-3m, lies 39 meV per atom below the crystal."]}, "run_times": {"this_property": ["r²SCAN DFPT Γ-point phonons, permittivity and Born charges with their ground state (4 atoms, 450 k-points, further k-points of its own for the field's response): 20 s on 4 vCPUs (AMD EPYC)."]}}